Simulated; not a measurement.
{"formula": "Ca4Ti4GeSi3O20", "space_group": "P1", "property": "band gap under pressure", "method": {"name": "r²SCAN, from cells of slightly less and more volume with the shape and atoms relaxed, at 0 K", "program": "dft", "known_error": "In our tests of r²SCAN on nine mostly stiff crystals without moments, the gap's dE/d ln V was on average 1.0 eV from the measured one and its dE/dP 7 meV per GPa, though a soft crystal's error per GPa can be many times that."}, "notes": ["The remaining notes are on the crystal's structure and ground state.", "The crystal's structure is within 0.1 Å of space group P2.", "In a wide-gap oxide of Ti, V, Nb, Ta, Mo or W, the gap in r²SCAN is typically 0 to 15% below the measured edge of absorption, by our tests."], "caution": "Some of these results are doubtful; see the notes after them.", "values": {"gap_slope_with_pressure_meV_per_GPa": null, "gap_slope_with_log_volume_eV": null, "least_direct_gap_slope_with_log_volume_eV": null, "hydrostatic_bulk_modulus_GPa": 124}, "structure": {"cell": {"a": 6.599, "b": 7.066, "c": 8.742, "alpha": 90.02, "beta": 89.99, "gamma": 113.81}, "sites": [["Ca", "1a", 0, 0, 0], ["Ca", "1a", -0.0002, 0.5005, 0.6539], ["Ca", "1a", 0.5004, 0.9967, 0.4959], ["Ca", "1a", 0.5003, 0.497, 0.1569], ["Ti", "1a", -0.0013, 0.2523, 0.3237], ["Ti", "1a", 0.0009, 0.7489, 0.3231], ["Ti", "1a", 0.4978, 0.7426, 0.8293], ["Ti", "1a", 0.5023, 0.246, 0.8262], ["Ge", "1a", 0.0004, 0.9999, 0.6447], ["Si", "1a", 0.0001, 0.4996, 0.0062], ["Si", "1a", 0.4997, 0.4988, 0.508], ["Si", "1a", 0.4998, 0.9988, 0.1447], ["O", "1a", -0.0003, 0.4995, 0.3937], ["O", "1a", -0.0003, 0.9994, 0.2588], ["O", "1a", 0.0999, 0.3663, 0.113], ["O", "1a", 0.1097, 0.8569, 0.5345], ["O", "1a", 0.1848, 0.6587, 0.8908], ["O", "1a", 0.1896, 0.1731, 0.7719], ["O", "1a", 0.3129, 0.3405, 0.3923], ["O", "1a", 0.3143, 0.8393, 0.2599], ["O", "1a", 0.3997, 0.1322, 0.0392], ["O", "1a", 0.4007, 0.6324, 0.6149], ["O", "1a", 0.4995, 0.4993, 0.8994], ["O", "1a", 0.4998, 0.9994, 0.7568], ["O", "1a", 0.5988, 0.365, 0.6143], ["O", "1a", 0.6004, 0.8656, 0.0396], ["O", "1a", 0.6849, 0.1588, 0.26], ["O", "1a", 0.6863, 0.6581, 0.3927], ["O", "1a", 0.8111, 0.8263, 0.7714], ["O", "1a", 0.815, 0.3409, 0.8907], ["O", "1a", 0.8907, 0.1426, 0.5347], ["O", "1a", 0.8998, 0.6325, 0.1131]], "relaxed_in": "r²SCAN", "starting_structure": "a calculated one from the Materials Project"}, "ground_state": {"method": "r²SCAN", "program": "dft", "energy_above_hull_meV_per_atom": 1, "band_gap_eV": 3.4, "magnetic_order": "none"}, "notes_on_the_results": {"notes": ["With 2% less and more volume (steps of 0.02 in ln V), and the shape and atoms relaxed, the pressure changes by +2.64 and −2.31 GPa, which is a bulk modulus of 124 GPa. Each 1% of volume changes a by 0.50%, b by 0.44% and c by 0.18%, and the angles too.", "The r²SCAN gap changes by +35 meV when squeezed and by +18 meV when stretched. Those make no single slope. The squeezed side alone gives a dE/d ln V of −1.75 eV and the stretched side 0.92, and neither counts as a result.", "The least direct gap is given no slope, since the cell folds the bands of a smaller one."]}, "run_times": {"this_property": ["r²SCAN relaxation in a fixed cell, 9 runs (32 atoms, 120 k-points): from 56 s (1 step) to 2.8 min (7 steps) on 16 vCPUs, summing to 20 min.", "r²SCAN single point with band energies, 3 runs (32 atoms, 24 k-points, bands at 50 k-points): 24 to 29 s each on 16 vCPUs (AMD EPYC), summing to 79 s.", "Together these used 5.7 vCPU-hours."]}}